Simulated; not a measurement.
{"formula": "Bi2Se3", "space_group": "C2/m", "property": "point defect", "of": {"defect": "Se vacancy", "site": ["Se", "4i", 0.4323, 0, 0.1439]}, "method": {"name": "HSE06 supercell at one k-point, with the atoms held where r²SCAN+rVV10 left them after a search in PBEsol, and corrected for its size", "program": "VASP 6.6.1, with our DFT code for the band gap and the permittivities, and pydefect 0.10.1 for the correction", "known_error": "Seven anion vacancies' levels were 0.5 eV from measured ones on average."}, "notes": ["Charges from +2 to 0 were calculated, in a supercell of 50 atoms whose images lie 9.6 Å apart. There, at one mean-value k-point, away from Γ, VASP relaxed nine defect structures with PBEsol, and then, with r²SCAN+rVV10, the best at each charge that the defect held. A relaxation stops, often at its first step in the second functional, once it is predicted to gain under 4 meV more in the first or 8 meV in the second, and that gain is counted. One that runs out of steps may have up to 50 meV left. The size correction (after Kumagai and Oba) uses a static permittivity of 14 to 81 by axis. Of three sites it is on the one that is lowest at a charge of +2, by 0.22 and 0.57 eV in PBEsol. Its other charges were started only there, and on another site its levels may differ.", "A shallow level's depth isn't the hybrid's own, since the model takes its mass and permittivity from the study in r²SCAN.", "The remaining notes are on the crystal's structure and ground state.", "The ground state's two gaps alone don't show whether spin–orbit coupling has inverted the bands.", "Without spin–orbit coupling, the gap in r²SCAN+rVV10 of a compound of Pb, Bi or Po can be far wider than the real one, as it is in PbTe and Bi₂Te₃.", "With spin–orbit coupling a gap in r²SCAN+rVV10 is usually too narrow, unless the bands are inverted, so it needn't be nearer the real one than the gap without."], "caution": "Some of these results are doubtful; see the notes after them.", "values": {"host_band_gap_eV": 0.84, "stable_charges": [2, 1, 0], "further_charges_may_be_stable": true, "transition_levels": [{"charges": "+2/+1", "above_valence_band_eV": 0.84, "below_conduction_band_eV": 0.0, "kind": "shallow donor"}, {"charges": "+1/0", "above_valence_band_eV": 0.84, "below_conduction_band_eV": 0.0, "kind": "shallow donor"}]}, "structure": {"cell": {"a": 14.923, "b": 4.044, "c": 9.557, "beta": 93.8}, "sites": [["Bi", "4i", 0.0217, 0, 0.2916], ["Bi", "4i", 0.2331, 0, 0.6989], ["Se", "4i", 0.1705, 0, 0.1391], ["Se", "4i", 0.3597, 0, 0.5049], ["Se", "4i", 0.4323, 0, 0.1439]], "relaxed_in": "r²SCAN+rVV10", "starting_structure": "a calculated one from the Materials Cloud three-dimensional crystals database, as copied in the data set Massive Atomic Diversity"}, "ground_state": {"method": "r²SCAN+rVV10", "program": "our DFT code", "energy_above_hull_meV_per_atom": 62, "magnetic_order": "none"}, "notes_on_the_results": {"notes": ["VASP then ran HSE06 on three of the defect's structures and on the perfect cell, with the atoms held. Those are the states that were stable in r²SCAN or might become so, and the hybrid hasn't tested any other charge. The valence-band top is the perfect cell's highest level, moved by r²SCAN's step from its k-point to the true top, and the gap of 0.8 eV is HSE06's by our DFT code. These values leave out spin–orbit coupling, which narrows the ground state's gap by 0.23 eV.", "As the Fermi level rises through the gap, the defect's charge goes from +2 to +1, then 0. (+2/+1) is shallow: no deeper state of its electron was found, and a hydrogen-like model with a calculated band mass of 0.2 free-electron masses binds it by under 0.01 eV. (+1/0) is shallow: no deeper state of its electron was found, and a hydrogen-like model with a calculated band mass of 0.2 free-electron masses binds it by under 0.01 eV. No negative state was found to be stable in the gap.", "Counting from the valence-band top, the study from r²SCAN+rVV10's energies, in the same gap, has (+2/0) at 0.75 eV.", "At a charge of +2, its 2 nearest Bi (at first 2.76 Å away) move about 0.35 Å outwards.", "No run was made at a negative charge, since the search stops where PBEsol shows no level of the defect's own for more electrons, so such a state isn't ruled out.", "The remaining notes are on the crystal's structure and ground state.", "The crystal lies 62 meV per atom above another structure of this formula, a measured one (COD 9011965) in space group R-3m."]}, "run_times": {"this_property": ["Our DFT code, r²SCAN single point, 2 runs (10 atoms): 9 s (40 k-points) and 14 s (144 k-points) on 4 vCPUs (AMD EPYC).", "Our DFT code, r²SCAN single point with band energies (10 atoms, 96 k-points, bands at 140 k-points): 14 s on 16 vCPUs (AMD EPYC).", "Our DFT code, r²SCAN single point with band energies, 5 runs (10 atoms): from 15 s (81 k-points, bands at 4 k-points) to 21 s (96 k-points, bands at 39 k-points) on 4 vCPUs (AMD EPYC), summing to 87 s.", "Our DFT code, HSE06 single point with band energies (10 atoms, 60 k-points, bands at 6 k-points): 3.0 min on 16 vCPUs (AMD EPYC).", "Our DFT code, r²SCAN DFPT Γ-point phonons, permittivity and Born charges with their ground state (10 atoms, 144 k-points, further k-points of its own for the field's response): 2.1 min on 16 vCPUs (AMD EPYC).", "pydefect, finite-size charge corrections, 10 runs: 2 to 4 s each on 4 vCPUs, summing to 33 s.", "Its runs, timed or not, include those on the perfect crystal, and the semilocal search for the defect's structures."]}}